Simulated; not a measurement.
{"formula": "FeO", "space_group": "C2/m", "property": "orbital make-up of the electronic states", "method": {"name": "r²SCAN+U (U = 2.5 eV on Fe), with Löwdin's projections of the states", "program": "our DFT code", "known_error": "In our tests on eleven compounds of Cr to Ni, VASP's U, which acts on other orbitals than our DFT code's, gave the d states 1 to 9 points more of the valence edge, in one made the lowest empty state another band's, and moved the d states' centre up by up to 0.4 eV and the anion's p down by up to 0.6 in the five where those were compared, while another choice of orbitals often changes a share by 10 to 60% of itself."}, "notes": ["Our DFT code projects the states on free atoms' orbitals, made orthogonal by Löwdin's method, and our own script averages over energy, so counts and shares are approximate.", "A shell's centre is the mean energy of the middle 80% of its filled states, over all its element's atoms, and its marks are the means around their 10% and 90% points. Its count includes its share of the bonds, so a formally empty shell has one too.", "What a shell has below the lowest energy that is counted, as in the 2s bands of N, O and F, is left out, so its count can be short.", "Energies are from the valence-band top, and states are counted down to −12 eV. A shell may have gaps between its marks, so its centre is a mean and needn't be a level. Weight in a distant band can pull a mark far out, and the centre too.", "The U lowers the filled states of the shell that it acts on and raises the empty ones, so these figures depend on its size.", "The shares of the highest filled and the lowest empty state are means over any states that are degenerate with them. Those within 0.3 eV can differ, since a flatter band nearby can outweigh that state.", "The remaining notes are on the crystal's structure and ground state.", "A real form can lie above another if it is made at high pressure or temperature. DFT can also misrank two forms, as r²SCAN puts rutile above anatase, and hcp Co above bcc.", "In our tests on oxides, the gap in r²SCAN with a U missed measured ones by 0.5 eV on average, and was about as often too wide as too narrow.", "r²SCAN+U can choose the wrong magnetic order, or give one to a crystal that really has none.", "With a U, an order of the d orbitals can distort a crystal far more than it really does."], "caution": "Some of these results are doubtful; see the notes after them.", "values": {"filled_shells": {"Fe 3d": {"electrons_per_atom": 6.2, "centre_eV": -3.57, "lower_mark_eV": -6.3, "upper_mark_eV": -0.6}, "O 2p": {"electrons_per_atom": 5.3, "centre_eV": -4.34, "lower_mark_eV": -6.7, "upper_mark_eV": -1.6}}, "shares_within_0.3_eV_of_the_valence_band_top_percent": {"Fe 3d": 91, "O 2p": 9, "the rest": 1}, "shares_within_0.3_eV_of_the_conduction_band_bottom_percent": {"O 2p": 7, "Fe 3d": 5, "the rest": 88}, "shares_of_the_highest_filled_state_percent": {"Fe 3d": 91, "O 2p": 9}, "shares_of_the_lowest_empty_state_percent": {"Fe 3d": 4, "O 2p": 4, "the rest": 92}}, "structure": {"cell": {"a": 5.113, "b": 3.202, "c": 3.185, "beta": 127.23}, "sites": [["Fe", "2a", 0, 0, 0], ["O", "2d", 0, 0.5, 0.5]], "relaxed_in": "r²SCAN+U (U = 2.5 eV on Fe)", "starting_structure": "a measured one from the Crystallography Open Database"}, "ground_state": {"method": "r²SCAN+U", "program": "our DFT code", "energy_above_hull_meV_per_atom": 28, "magnetic_order": "antiferromagnetic"}, "notes_on_the_results": {"notes": ["The rest of the states lies in shells that aren't named, such as most elements' outer s, or in no orbital, as between the atoms. At the conduction-band bottom it is so large that the named shells are a poor description. Most metals' empty p shells aren't projected on, so their neighbours' counts and shares take in part of that weight.", "The remaining notes are on the crystal's structure and ground state.", "The crystal's structure is within 0.1 Å of space group I4/mmm.", "The crystal's relaxation began in space group R-3m with 2 atoms in the primitive cell, and didn't keep that symmetry.", "Another structure of this formula, one from the Materials Project in space group C2/c, lies 10 meV per atom below the crystal.", "The lowest calculated mixture of competing phases rests on the fitted energy of Fe, with which that metal's compounds are usually off by 0.1 eV for each of its atoms, and seldom by over 0.3. Alloys and other metal-rich compounds of Fe are left out in r²SCAN+U, and one of them might lower the mixture.", "The electrons with a U may settle in several states, and this is the lowest that a search found in this cell."]}, "run_times": {"this_property": ["Our DFT code, r²SCAN+U single point with density of states (4 atoms, 405 k-points, 4,400-point k-mesh for the density of states, spin-polarised): 7 s on 16 vCPUs (AMD EPYC)."]}}